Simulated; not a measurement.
{"formula": "Zr5Co4Zn", "space_group": "P4/mmm", "property": "magnetic ground state among collinear orders", "method": {"name": "r²SCAN", "program": "dft", "known_error": "On metals of V to Ni other than oxides and halides in our tests, it told rightly whether a magnet has a net moment or is an antiferromagnet in 82 of 96, made strong magnets' net moments 14% too large on average, and gave moments to 13 of 22 that have no magnetic order. Its competing phases and elements may have used any of our builds. Put on one zero, their energies agreed within 0.13 meV per atom in nine of ten, but about one magnetic run in fifty ended in another state."}, "notes": ["The moments are spins alone, and a site's is that within a sphere whose radius is about 0.4 of its atom's shortest bond.", "A label such as Zr1 counts that element's sites, in the structure's order.", "r²SCAN puts the magnetic metals Cr, Fe and Co too low in energy beside many of their compounds, so one that has been made can seem unstable, most of all where that element is among its competing phases.", "Plain r²SCAN's moments in the antiferromagnetic metals that we tested were about right where the measured ones are large, but 1 to 2 μB too high where those are about 2 μB or less. Plain r²SCAN also gives moments, small or large, to many metals that have no magnetic order."], "caution": "Some of these results are doubtful; see the notes after them.", "structure": {"cell": {"a": 3.22, "c": 16.311}, "sites": [["Zr", "1a", 0, 0, 0], ["Zr", "2g", 0, 0, 0.1964], ["Zr", "2g", 0, 0, 0.3929], ["Co", "2h", 0.5, 0.5, 0.0978], ["Co", "2h", 0.5, 0.5, 0.2954], ["Zn", "1d", 0.5, 0.5, 0.5]], "relaxed_in": "r²SCAN", "starting_structure": "a calculated one from the Alexandria database"}, "values": {"magnetic_order": "antiferromagnetic", "kind_of_order_is_decided_in_this_method": true, "net_moment_μB_per_formula_unit": 0.0, "site_moments_μB": {"Zr1": [0.24, -0.24], "Zr2": [0.23, -0.23], "Zr3": [0.07, -0.07], "Co1": [1.5, -1.5], "Co2": [1.56, -1.56]}, "list_of_orders": [{"order": "the ground state's order (spins opposed in none of the Co1–Co1 pairs at 3.18 Å, none of the Co1–Co2 pairs at 3.21 Å, none of the Co1–Co1 pairs at 3.23 Å and all of the Co2–Co2 pairs at 6.64 Å)", "energy_meV_per_magnetic_atom": -6.2}, {"order": "parallel spins", "energy_meV_per_magnetic_atom": 0}, {"order": "spins opposed in all of the Co1–Co1 pairs at 3.18 Å, none of the Co1–Co2 pairs at 3.21 Å, none of the Co1–Co1 pairs at 3.23 Å and all of the Co2–Co2 pairs at 6.64 Å", "energy_meV_per_magnetic_atom": 4.4}]}, "ground_state": {"method": "r²SCAN", "program": "dft", "energy_above_hull_meV_per_atom": 7}, "notes_on_the_results": {"notes": ["By their coarse meshes of k-points, the list's energies can be several meV off.", "Spins are parallel out to 6.44 Å, and opposed in all of the Co2–Co2 pairs at 6.68 Å and in none of the Co1–Co2 pairs at 7.18 Å.", "This is the lowest state found from 28 collinear starts. The list's distances and energies, per Co, are from rougher runs with fewer k-points, on the structure relaxed from parallel spins. With the two compared states relaxed and with the full k-points, this state lies 5.3 meV per Co below parallel spins. The list leaves out further states, from +10.5 up."]}}